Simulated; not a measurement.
{"formula": "TaW4", "space_group": "I4/m", "property": "optical response and colour of a metal", "method": {"name": "r²SCAN", "program": "dft", "known_error": "In our tests on 21 metals, its reflectance near 633 nm missed the measured one by 4 percentage points in the median, but by 19 to 28 in copper, TiN and AuAl₂, and in an earlier test by 38 in VN."}, "notes": ["The spectrum is that of independent particles, without local fields or spin–orbit coupling. The free electrons' damping isn't calculated, but taken as 0.1 eV. The transitions between bands are smeared by 0.1 eV, and their lifetimes, which would smooth peaks and dips, are left out.", "A reflectance is a flat surface's at normal incidence, and the colour is that of its mirror reflection in daylight. They and ε are means over polarisations. The film is free-standing and has that mean ε, and the sunlight is AM1.5G. The sphere is far smaller than the wavelength, and a value for a range is a mean over photon energy.", "The lowest plasmon is taken as the first energy at which ε₁ rises through zero with an ε₂ under 2, or under 5 if that zero is sharp."], "values": {"unscreened_plasma_energy_of_free_electrons_eV": 6.72, "polarisation_of_plasmon_and_onset": "none, as they are those of the mean ε", "lowest_plasmon_eV": null, "interband_onset_eV": null, "reflectance_percent": {"450 nm": 51, "550 nm": 53, "633 nm": 58, "650 nm": 59}, "permittivity_at_633_nm": {"ε1": -1.8, "ε2": 24}, "interband_ε2": {"0.5 eV": 31, "0.75 eV": 27, "1 eV": 34, "1.25 eV": 31, "1.5 eV": 28, "2 eV": 23, "3 eV": 19, "5 eV": 19}, "plasmonic_quality_−ε1/ε2_at_633_nm": 0.08, "colour_CIELAB": {"L*": 79, "a*": 2, "b*": 3, "C*": 4}, "sunlight_absorbed_by_an_opaque_piece_percent": 38, "daylight_through_a_10_nm_film_percent": 20, "width_of_hyperbolic_range_eV": 0.0, "absorption_of_a_small_sphere_in_water_um2_per_um3": {"400 to 700 nm": 12, "700 to 1350 nm": 4.5}, "mean_interband_ε2_from_800_to_2500_nm": 30}, "structure": {"cell": {"a": 7.138, "c": 3.188}, "sites": [["Ta", "2a", 0, 0, 0], ["W", "8h", 0.197, 0.3988, 0]], "relaxed_in": "r²SCAN", "starting_structure": "a calculated one from the Alexandria database"}, "ground_state": {"method": "r²SCAN", "program": "dft", "energy_above_hull_meV_per_atom": 3, "magnetic_order": "none"}, "notes_on_the_results": {"notes": ["The free electrons' plasma energy is 6.72 eV (6.7 across c and 6.8 along c). The mean ε₁ first rises through zero at 2.14 eV, but with an ε₂ of 22 that is too damped to count as a plasmon. The mean ε has no plasmon up to 24 eV.", "Up to 8 eV, the mean ε₂ of the transitions between bands has local peaks of 34 at 1.0 eV and 23 at 5.5 eV. It is already over 1 at 0.3 eV, the lowest energy that is looked at, so no onset is given.", "The absorption of a small sphere of it in water has no strong, clear peak between 0.5 and 5 eV, but rises to 25 μm² per μm³ by 5 eV. The sphere's plasmon needs ε₁ near −3.5 and a small ε₂."]}, "run_times": {"this_property": ["r²SCAN single point with independent-particle optics (5 atoms, 1,029 k-points, 50 empty bands): 4.0 min on 4 vCPUs (AMD EPYC)."]}}